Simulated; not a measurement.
{"formula": "Ca2YMoO6", "space_group": "C2/m", "property": "relaxed structure and formation energy", "method": {"name": "r²SCAN+U (U = 2.7 eV on Mo)", "program": "dft", "known_error": "On oxides and halides with a U in our tests, it missed measured formation enthalpies by 0.03 eV per atom and volumes by 1% on average. Its competing phases and elements may have used any of our builds. Put on one zero, their energies agreed within 0.13 meV per atom in nine of ten, but about one magnetic run in fifty ended in another state."}, "notes": ["A learned potential took the relaxation's first steps, and DFT finished it. No distortion of lower symmetry was looked for, except any that an order of spins or orbitals brings, so the crystal may be unstable against one.", "The hull is built from a list of measured and predicted phases of these elements, in the same method. Most of those were relaxed by a learned potential and then loosely by DFT, which in a few left the potential's cell as it was.", "The energies of the metals with a U, and of O₂, F₂ and Cl₂, each have a shift that is fitted to measured formation enthalpies.", "A label such as O1 counts that element's sites, in the structure's order.", "The formation energy is relative to fcc Ca, hcp Y (ferromagnetic in r²SCAN, unlike the real metal; the moments lower that metal by about 40 meV per Y atom), Mo's fitted energy and O₂'s fitted energy.", "Our list of phases has no other structure of this formula, so none was compared.", "Its gap is called direct or indirect in the zone of the magnetic cell, which is twice as large as the crystal's primitive cell and folds its bands.", "The gap in r²SCAN+U may be too narrow, but a U on Mo or W can also open a gap in a crystal that is really a metal.", "r²SCAN+U can choose the wrong magnetic order, or give one to a crystal that really has none.", "A U can give moments to a compound with one d electron that really has none, as it does the metal SrVO₃, and VO₂, whose ions really pair."], "caution": "Some of these results are doubtful; see the notes after them.", "values": {"formation_energy_eV_per_atom": -3.055, "energy_above_hull_meV_per_atom": 53, "band_gap_eV": 1.3, "gap_is_direct": false, "least_direct_gap_eV": 1.34, "density_g_per_cm3": 4.56, "volume_Å3_per_atom": 13.16, "magnetic_order": "antiferromagnetic", "kind_of_order_is_decided_in_this_method": true, "net_moment_μB_per_formula_unit": 0.0, "dimensions_of_bonding": 3, "is_polar": false, "nearest_neighbours_Å": {"Mo–O": 1.93, "Y–O": 2.2, "Ca–O": 2.37}, "neighbours": {"Ca": "7 O (5 at 2.37 to 2.39 and 2 at 3.03 Å) [5 more O at 3.30 to 3.39 Å]", "Y": "6 O (4 at 2.20 and 2 at 2.29 Å) [YO₆ octahedron, angles 86 to 94°]", "Mo": "6 O (2 at 1.93 and 4 at 2.00 Å) [MoO₆ octahedron]", "O1": "1 Mo at 1.93 Å, 1 Y at 2.29 Å and 3 Ca (1 at 2.37 and 2 at 3.03 Å)", "O2": "1 Mo at 2.00 Å, 1 Y at 2.20 Å and 2 Ca at 2.38 and 2.39 Å"}, "shortest_distances_of_other_pairs_Å": {"Ca–Mo": 3.31, "Ca–Y": 3.34, "Ca–Ca": 3.8, "Y–Mo": 3.99}, "lowest_mixture_of_other_formulas": [{"formula": "Ca3MoO6", "space_group": "R-3", "share_of_atoms": 0.5, "formation_energy_eV_per_atom": -2.917, "structure_is_from": "Alexandria"}, {"formula": "Y2O3", "space_group": "Ia-3", "share_of_atoms": 0.25, "formation_energy_eV_per_atom": -3.96, "structure_is_from": "the Materials Project"}, {"formula": "CaMoO3", "space_group": "P2_1/c", "share_of_atoms": 0.25, "formation_energy_eV_per_atom": -2.637, "structure_is_from": "the Materials Project"}], "energy_above_that_mixture_meV_per_atom": 53}, "structure": {"cell": {"a": 9.727, "b": 5.789, "c": 5.696, "beta": 124.86}, "sites": [["Ca", "4i", 0.2479, 0, 0.7145], ["Y", "2a", 0, 0, 0], ["Mo", "2d", 0, 0.5, 0.5], ["O", "4i", 0.2758, 0, 0.1566], ["O", "8j", 0.0689, 0.2597, 0.3331]], "relaxed_in": "r²SCAN+U (U = 2.7 eV on Mo)", "before_relaxation": {"source": "a calculated one from the Alexandria database", "space_group": "C2/m", "cell": {"a": 9.853, "b": 5.865, "c": 5.747, "beta": 124.78}, "sites": [["Ca", "4i", 0.2485, 0, 0.7137], ["Y", "2a", 0, 0, 0], ["Mo", "2d", 0, 0.5, 0.5], ["O", "4i", 0.2746, 0, 0.1529], ["O", "8j", 0.0701, 0.2592, 0.3335]]}}, "notes_on_the_results": {"notes": ["Through its 7 O, Ca shares edges with 4 Ca, 3 Y and 3 Mo, and corners with 2 Ca, 1 Y and 1 Mo. Through its 6 O, Y shares edges with 6 Ca, and corners with 2 Ca and 6 Mo. Through its 6 O, Mo shares edges with 6 Ca, and corners with 2 Ca and 6 Y.", "Occupations of the d shells' natural orbitals, out of 1 for each spin, with U = 2.7 eV on Mo: Mo, majority 0.97, 0.41, 0.38, 0.33, 0.32 and minority 0.38, 0.37, 0.29, 0.28, 0.22.", "The electrons with a U may settle in several states, and this is the lowest that a search found in this cell."]}, "run_times": {"relaxation_and_ground_state": ["The learned potential PET-MAD, first guess at the structure, which DFT may not use (10 atoms): 15 s on 4 vCPUs (AMD EPYC).", "r²SCAN+U single point, 13 runs: from 8 s (10 atoms, 48 k-points, light settings) to 29 s (20 atoms, 24 k-points, spin-polarised, light settings) on 4 vCPUs, summing to 4.0 min.", "r²SCAN+U single point, 3 runs (spin-polarised): from 10 s (10 atoms, 300 k-points) to 42 s (20 atoms, 192 k-points) on 16 vCPUs (AMD EPYC), summing to 79 s.", "r²SCAN+U search for the lowest filling of the orbitals, 2 runs (spin-polarised, light settings): 13 s (20 atoms, 12 k-points) and 76 s (10 atoms, 3×3×3 k-mesh) on 4 vCPUs (AMD EPYC).", "r²SCAN+U relaxation (10 atoms, 5×5×5 k-mesh, spin-polarised, 7 steps): 17 s on 16 vCPUs (AMD EPYC).", "r²SCAN+U single point with band energies, 2 runs (20 atoms, 192 k-points, spin-polarised): 42 s (bands at 60 k-points) and 71 s (bands at 154 k-points) on 16 vCPUs (AMD EPYC).", "Together these used 79 vCPU-minutes."]}}